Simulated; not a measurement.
{"formula": "CoPt9Sn2", "space_group": "P4/mmm", "property": "electric field gradients and quadrupole couplings", "method": {"name": "r²SCAN", "program": "dft", "known_error": "These runs use the DFT code's usual PAW data, as the ground state did."}, "notes": ["The gradients are for atoms at rest. Vzz is the tensor's principal value of largest size. A coupling is the size of eQVzz/h, for the isotope's tabulated quadrupole moment Q (Stone, IAEA, INDC(NDS)-0833, 2021). A site's number counts its element's sites in the structure's order.", "Spin–orbit coupling is left out, which can move the gradients at and beside Pt and Sn. In our tests it moved some heavy elements' by next to nothing, and Bi's in Bi₂Se₃ by over half.", "The gradients are those of the magnetic state, whose order, uneven filling of the orbitals or slight distortion can give a site a gradient or an asymmetry that the structure's symmetry forbids. Where it makes a site's atoms differ, the largest is given. An NQR line leaves out the hyperfine field of that order, which would split it.", "The remaining notes are on the crystal's structure and ground state.", "r²SCAN puts the magnetic metals Cr, Fe and Co too low in energy beside many of their compounds, so one that has been made can seem unstable, most of all where that element is among its competing phases.", "r²SCAN can give a metal moments that are too large, or that the real one lacks, and can choose the wrong order."], "caution": "Some of these results are doubtful; see the notes after them.", "structure": {"cell": {"a": 3.975, "c": 11.946}, "sites": [["Co", "1a", 0, 0, 0], ["Pt", "1c", 0.5, 0.5, 0], ["Pt", "2e", 0, 0.5, 0.5], ["Pt", "2h", 0.5, 0.5, 0.33], ["Pt", "4i", 0, 0.5, 0.1568], ["Sn", "2g", 0, 0, 0.3268]], "relaxed_in": "r²SCAN", "starting_structure": "a calculated one from the Alexandria database"}, "values": {"sites": {"Co": {"Vzz_1e21_V_per_m2": -3.34, "asymmetry": 0.0, "isotope": "59Co", "quadrupole_coupling_size_MHz": 33.9, "highest_NQR_line_MHz": 7.27}, "Pt1": {"Vzz_1e21_V_per_m2": -4.57, "asymmetry": 0.0, "Vzz_axis": "along c"}, "Pt2": {"Vzz_1e21_V_per_m2": -15.9, "asymmetry": 0.09, "Vzz_axis": "at right angles to c"}, "Pt3": {"Vzz_1e21_V_per_m2": -15.5, "asymmetry": 0.0, "Vzz_axis": "along c"}, "Pt4": {"Vzz_1e21_V_per_m2": -9.38, "asymmetry": 0.04, "Vzz_axis": "at right angles to c"}, "Sn": {"Vzz_1e21_V_per_m2": 1.34, "asymmetry": 0.0}}}, "ground_state": {"method": "r²SCAN", "program": "dft", "energy_above_hull_meV_per_atom": 15, "magnetic_order": "antiferromagnetic"}, "notes_on_the_results": {"notes": ["By Löwdin's projections in the DFT code, Pt2's d orbitals hold 9.06 electrons, and dxy + dx²−y² − (dxz + dyz)/2 − dz² is +0.02, with z along the axis of Vzz; Pt3's d orbitals hold 9.07 electrons, and dxy + dx²−y² − (dxz + dyz)/2 − dz² is +0.01, with z along the axis of Vzz; Pt4's d orbitals hold 9.02 electrons, and dxy + dx²−y² − (dxz + dyz)/2 − dz² is +0.06, with z along the axis of Vzz. These counts move charge from anions to cations, so they compare only between sites with like neighbours, and to about 0.03 electron. A positive imbalance makes Vzz more positive, but uneven p orbitals, which aren't counted, often outweigh it.", "The gradient at Pt1, Pt2, Pt3 and Pt4 is what is left of large parts that cancel.", "At Co and Sn, a coarser mesh of k-points may change the gradient by up to a quarter, or by 0.04 × 10²¹ V/m² where it is small.", "We haven't compared a gradient at Pt1, Pt2, Pt3 and Pt4 with measurement, so the known error doesn't cover it."]}, "run_times": {"this_property": ["r²SCAN single point with electric field gradients (24 atoms, 512 k-points, spin-polarised): 5.0 min on 16 vCPUs (Intel Xeon).", "r²SCAN single point with electric field gradients on a coarser k-mesh as a check (24 atoms, 324 k-points, spin-polarised): 2.9 min on 16 vCPUs (Intel Xeon).", "r²SCAN single point (24 atoms, 324 k-points, spin-polarised): 77 s on 16 vCPUs (Intel Xeon).", "Together these used 2.5 vCPU-hours."]}}